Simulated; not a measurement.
{"formula": "C20H22CuO4", "space_group": "P-1", "property": "orbital make-up of the electronic states", "method": {"name": "r²SCAN+rVV10, with Löwdin's projections of the states", "program": "our DFT code", "known_error": "In our tests on 61 crystals, our DFT code and VASP agreed within 0.05 eV on a centre and 1 point on a share nine times in ten, but another choice of orbitals often changes a share by 10 to 60% of itself, and typically moves a centre by 0.1 eV, or by 0.3 for an early metal's d and 0.7 for a metal's p."}, "notes": ["Our DFT code projects the states on free atoms' orbitals, made orthogonal by Löwdin's method, and our own script averages over energy, so counts and shares are approximate.", "A shell's centre is the mean energy of the middle 80% of its filled states, over all its element's atoms, and its marks are the means around their 10% and 90% points. Its count includes its share of the bonds, so a formally empty shell has one too.", "What a shell has below the lowest energy that is counted, as in the 2s bands of N, O and F, is left out, so its count can be short.", "Energies are from the valence-band top, and states are counted down to −12 eV. A shell may have gaps between its marks, so its centre is a mean and needn't be a level. Weight in a distant band can pull a mark far out, and the centre too.", "The shares of the highest filled and the lowest empty state are means over any states that are degenerate with them. Those within 0.3 eV can differ, since a flatter band nearby can outweigh that state.", "The rest of the states lies in shells that aren't named, such as most elements' outer s, or in no orbital, as between the atoms. Most metals' empty p shells aren't projected on, so their neighbours' counts and shares take in part of that weight.", "The remaining notes are on the crystal's structure and ground state.", "r²SCAN binds monovalent Cu in oxides too weakly against divalent Cu and the metal, by about 0.1 eV for each Cu atom in our test against measurement. So it makes Cu₂O unstable against CuO and Cu, though the real one is stable.", "Without a U, the gap in r²SCAN+rVV10 of a compound with moments on an open d shell can be several times too narrow.", "r²SCAN+rVV10 can choose the wrong magnetic order, or give one to a crystal that really has none."], "caution": "The crystal's structure or ground state is in some doubt; see the notes after the results.", "values": {"filled_shells": {"Cu 3d": {"electrons_per_atom": 9.2, "centre_eV": -2.35, "lower_mark_eV": -4.7, "upper_mark_eV": -0.9}, "H 1s": {"electrons_per_atom": 0.7, "centre_eV": -5.41, "lower_mark_eV": -9.5, "upper_mark_eV": -3.3}, "C 2p": {"electrons_per_atom": 2.8, "centre_eV": -5.35, "lower_mark_eV": -9.7, "upper_mark_eV": -2.1}, "O 2p": {"electrons_per_atom": 4.7, "centre_eV": -4.13, "lower_mark_eV": -7.9, "upper_mark_eV": -0.9}}, "shares_within_0.3_eV_of_the_valence_band_top_percent": {"O 2p": 41, "C 2p": 40, "Cu 3d": 16, "the rest": 3}, "shares_within_0.3_eV_of_the_conduction_band_bottom_percent": {"Cu 3d": 61, "O 2p": 29, "C 2p": 3, "the rest": 6}, "shares_of_the_highest_filled_state_percent": {"C 2p": 53, "O 2p": 35, "Cu 3d": 10, "the rest": 2}, "shares_of_the_lowest_empty_state_percent": {"Cu 3d": 62, "O 2p": 29, "C 2p": 3, "the rest": 6}, "other_spins_edge_below_the_valence_band_top_eV": 0.09, "other_spins_edge_above_the_conduction_band_bottom_eV": 0.38, "top_and_bottom_have_opposite_spins": false}, "structure": {"cell": {"a": 4.944, "b": 6.943, "c": 13.443, "alpha": 77.75, "beta": 85.51, "gamma": 69.62}, "sites": [["Cu", "1a", 0, 0, 0], ["H", "2i", 0.1042, 0.1134, 0.6183], ["H", "2i", 0.08, 0.6071, 0.2728], ["H", "2i", 0.1746, 0.5304, 0.836], ["H", "2i", 0.0772, 0.5096, 0.4062], ["H", "2i", 0.2039, 0.8076, 0.7073], ["H", "2i", 0.196, 0.4877, 0.0501], ["H", "2i", 0.2283, 0.711, 0.5267], ["H", "2i", 0.2679, 0.9558, 0.4729], ["H", "2i", 0.4033, 0.5049, 0.3429], ["H", "2i", 0.4094, 0.2795, 0.7412], ["H", "2i", 0.4727, 0.2789, 0.5527], ["C", "2i", -0.0056, 0.1617, 0.2482], ["C", "2i", 0.0114, 0.3261, 0.1714], ["C", "2i", 0.1257, 0.815, 0.3656], ["C", "2i", 0.1738, 0.5969, 0.3452], ["C", "2i", 0.1978, 0.9611, 0.2746], ["C", "2i", 0.2283, 0.3379, 0.101], ["C", "2i", 0.2969, 0.8006, 0.4587], ["C", "2i", 0.4031, 0.0319, 0.857], ["C", "2i", 0.4623, 0.8816, 0.2274], ["C", "2i", 0.5129, 0.8179, 0.9166], ["O", "2i", 0.1565, 0.147, 0.8868], ["O", "2i", 0.3499, 0.7748, 0.9913]], "relaxed_in": "r²SCAN+rVV10", "starting_structure": "a measured one from the Crystallography Open Database"}, "ground_state": {"method": "r²SCAN+rVV10", "program": "our DFT code", "energy_above_hull_meV_per_atom": 184, "magnetic_order": "ferromagnetic", "kind_of_order_is_decided_in_this_method": false}, "notes_on_the_results": {"notes": ["The remaining notes are on the crystal's structure and ground state.", "Its volume ends 8% smaller than in the measured structure from which it began. The calculation leaves out thermal and zero-point expansion.", "The magnetic order is undecided, since the lowest states are too close to rank with confidence."]}, "run_times": {"this_property": ["Our DFT code, r²SCAN+rVV10 single point with density of states (47 atoms, 72 k-points, 540-point k-mesh for the density of states, spin-polarised): 3.8 min on 16 vCPUs (AMD EPYC)."]}}